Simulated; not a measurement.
{"formula": "Hf2TaZn6", "space_group": "P6/mmm", "property": "Bader charges", "method": {"name": "r²SCAN, with Bader's analysis of the density", "program": "our DFT code", "known_error": "In our tests on over 100 crystals, our DFT code's and VASP's mean charges of an element differed by 0.01 e in the median, and by about 0.3 e at most, in perchlorates, where our DFT code's match a calculation with all the electrons."}, "notes": ["A Bader charge is not an oxidation state: in a salt it's usually smaller, and in an alloy it also counts how the atoms share the space.", "Our own script averages the atoms' charges, and gives any maximum of the density on a bond between two like atoms of a non-metal or metalloid to those atoms.", "Electrons between the atoms, as in an electride, count as an atom's unless the density has a maximum there.", "The values leave out spin–orbit coupling."], "structure": {"cell": {"a": 7.363, "c": 3.057}, "sites": [["Hf", "2c", "1/3", "2/3", 0], ["Ta", "1a", 0, 0, 0], ["Zn", "6k", 0.3306, 0, 0.5]], "relaxed_in": "r²SCAN", "starting_structure": "a calculated one from the Alexandria database"}, "values": {"mean_charges_e": {"Hf": 1.32, "Ta": 0.86, "Zn": -0.58}, "mean_basin_volumes_Å3": {"Hf": 15.3, "Ta": 17.1, "Zn": 16.0}}, "ground_state": {"method": "r²SCAN", "program": "our DFT code", "energy_above_hull_meV_per_atom": 66, "magnetic_order": "none"}, "run_times": {"this_property": ["Our DFT code, r²SCAN single point with Bader charges (9 atoms, 784 k-points): 43 s on 4 vCPUs (Intel Xeon)."]}}